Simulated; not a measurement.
{"fragment": "Ru", "formula": "Ru", "covered_by": "B*, 24 in the cell, or 23.6 a nm²", "face": "Ru(0001)", "about": "Part of a network of reactions for the thermal atomic layer deposition of Ru on itself. The slab was cut from the crystal at rev-vdW-DF2's lattice (a = 2.711, c = 4.276 Å), and is 6.4 Å thick, with its lowest 50% of atoms held. In rev-vdW-DF2's tests of this slab with Cl, CO and an adatom, a finer k-mesh than the energies' moved an energy of adsorption by up to 0.01 eV (0.5%), a wider cell (where the site was the same) by 0.01 eV (0.6%), and more held layers by 0.07 eV (3.3%), where the percentages are of those energies' mean size.", "method": "Plane-wave PAW DFT in our DFT code. rev-vdW-DF2 made the structures and vibrations, from starts that learned potentials proposed, and r²SCAN+rVV10, optB88-vdW and RPBE are single points on those structures. optB88-vdW is close kin to rev-vdW-DF2, so their agreement shows little. RPBE has no dispersion, so it binds large fragments too weakly, to the slab and to each other. A star marks what is adsorbed. Energies are electronic, with no zero-point energy unless they say so. PET-MAD ran with D3 dispersion. The slab is Ru64, with its lowest 32 atoms held, in a cell of 1.02 nm² by 22.5 Å, with a dipole correction. Its k-mesh is 2×2 shifted for structures and 3×3 shifted for energies, which are extrapolated from a Gaussian smearing of 0.2 eV. Each energy had a search for lower electronic states. rev-vdW-DF2's also tested for a magnet, and the other methods have spin only where it found one. In a bond or a structure the slab's atoms are marked (s) and the layer's (l), and z is from the slab's highest atom under the layer alone. Atoms count as bonded within 1.22 times the sum of their covalent radii plus 0.1 Å, and hollows of different stacking aren't told apart. Wavenumbers are with the slab held still, so by the reduced mass the stretch of a bond to one of its atoms is too low, by up to about half where that atom is much the lighter. The layer is held still too, so the stretch of a heavy atom's bond to one of its light atoms can be several times too low. The layer serves as the surface. Its atoms stay near their places in the lowest arrangement found in which all touch the slab, and none of the slab's moves by over about 1.8 Å. Each energy is taken against that layer alone. Whatever the equation names is added to the whole layer. Whether such a layer would form, or last at a process's temperature, isn't tested here.", "the_layer_alone_in_rev-vdW-DF2": {"copies_by_their_bonds": {"B to 3 Ru": 14, "B to 2 Ru": 7, "B to 1 Ru": 3}, "contacts_of_bonding_length_between_copies": {"B–B": 40}}, "known_errors": ["Against 9 binding energies of H, O and small molecules on Ru, Rh and Ir, derived from measurements, the mean absolute error was 0.33 eV (29% of the mean size) in rev-vdW-DF2, 0.49 (43%) in r²SCAN+rVV10, 0.33 (29%) in optB88-vdW and 0.29 (25%) in RPBE. In rev-vdW-DF2, all of them were too strong. RPBE's error is mostly that of NH₃ and two alkanes, which it binds too weakly or not at all. In rev-vdW-DF2, 7 differences between them of over 0.2 eV (0.61 on average) were 25% off, and 100% had the right sign. So rev-vdW-DF2 missed our pass mark (0.2 eV and 25%, with differences under 50% off and 85% right in sign). Trends between faces are barely tested. No measured case had a halogen, a precursor or a large ligand, or was on Mo or a compound.", "That check is of clean faces. Among spectators only two values were checked, water's binding among O on Ru and CO's barrier to burning among O on Rh (with 0.44 of a layer, against the measured 0.5), and the mean absolute error was 0.18 eV (20% of the mean size) in rev-vdW-DF2, 0.33 (37%) in r²SCAN+rVV10, 0.18 (21%) in optB88-vdW and 0.27 (30%) in RPBE. These are too few for a pass.", "A lower arrangement may exist. A fragment that is no step's reactant has seldom had such a start.", "Of 161 random states and tops on covered faces, a search twice as long from another seed found one lower by over 0.1 eV for 29 (18%), by 1.12 eV at most, and only a higher one for 25. It found one for 1 of the 2 that had none.", "In 14 random cases with no spin in the narrower cells, VASP's r²SCAN+rVV10 gave the saddles' heights over their two ends within 0.008 eV of this program's on average (1.0% of their mean size), and 0.04 eV at worst."], "search": "The learned potential PET-MAD relaxed 32 starts. Another learned potential relaxed the lowest again, with more starts. DFT relaxed 2 of the proposed structures.", "reaction": "Ru(solid) → Ru*", "its_energy_eV": {"covered": {"rev-vdW-DF2": -0.27, "r²SCAN+rVV10": -0.32, "optB88-vdW": -0.13, "RPBE": -0.36, "range": "0.23 eV, 85% of their mean size (0.19 eV without RPBE)", "signs": "agree"}, "clean": {"rev-vdW-DF2": 1.34, "r²SCAN+rVV10": 1.37, "optB88-vdW": 1.26, "RPBE": 1.24}}, "rise_from_the_clean_face_eV": {"rev-vdW-DF2": -1.61, "r²SCAN+rVV10": -1.69, "optB88-vdW": -1.39, "RPBE": -1.59, "range": "0.30 eV, 19% of their mean size (0.30 eV without RPBE)", "signs": "agree"}, "in_rev-vdW-DF2": {"bonded": "Ru to 6 B and 3 Ru", "bonded_on_the_clean_face": "Ru to 3 Ru", "bonds_to_the_slab_Å": {"Ru1–B(l)": [2.12, 2.13, 2.2, 2.21, 2.27, 2.36], "Ru1–Ru(s)": [2.55, 2.7, 2.81]}, "bader_charge_e": 0.2, "work_function_eV": {"the_layer_alone": 5.31, "with_it": 5.06}, "wavenumbers_cm-1": "163 209 217", "structure_Å": "Ru1 0.00 0.00 1.85; Ru(s) -0.41 -1.75 -0.31; Ru(s) -1.82 0.60 -0.06; Ru(s) 0.96 0.49 -0.46; B(l) 2.03 1.18 1.61; B(l) -1.10 1.97 1.55; B(l) 0.57 1.95 1.24; B(l) 2.03 -0.60 1.66; B(l) -1.78 -1.16 1.24; B(l) 0.83 -2.01 1.49"}, "run_times": ["a search for a fragment's layers with the learned potential PET-MAD (88 atoms): 1,464 s on 16 vCPUs (AMD EPYC).", "anneals by molecular dynamics, and relaxations with a learned potential, and not DFT (88 atoms): 87 s on one shared H100.", "relaxations with a learned potential, and not DFT, 2 runs (88 to 89 atoms): 2 to 8 s each on one shared H100.", "rev-vdW-DF2 relaxation of a slab in our DFT code, 7 runs (88 to 89 atoms): 61 to 259 s each on 16 vCPUs (AMD EPYC, Intel Xeon).", "rev-vdW-DF2 single point on a slab in our DFT code, with a search for lower electronic states, 3 runs (88 to 89 atoms): 29 to 228 s each on 16 vCPUs (AMD EPYC).", "a search for a fragment's poses with the learned potential PET-MAD (89 atoms): 164 s on 16 vCPUs (Intel Xeon).", "r²SCAN+rVV10 single point on a slab in our DFT code, with a search for lower electronic states, 2 runs (88 to 89 atoms): 116 to 166 s each on 16 vCPUs (AMD EPYC, Intel Xeon).", "optB88-vdW single point on a slab in our DFT code, with a search for lower electronic states, 2 runs (88 to 89 atoms): 57 to 72 s each on 16 vCPUs (AMD EPYC, Intel Xeon).", "RPBE single point on a slab in our DFT code, with a search for lower electronic states, 2 runs (88 to 89 atoms): 31 to 64 s each on 16 vCPUs (AMD EPYC, Intel Xeon).", "rev-vdW-DF2 force constants of an adsorbate by finite differences in our DFT code (89 atoms): 112 s on 16 vCPUs (AMD EPYC)."]}